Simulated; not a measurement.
{"formula": "CsSm2CuSe4", "space_group": "Cmcm", "property": "lattice thermal conductivity", "of": {"temperature_K": 300}, "method": {"name": "the phonons' Boltzmann equation with three-phonon, four-phonon and isotope scattering, and wave-like tunnelling between branches, on forces from r²SCAN+rVV10", "program": "Our DFT code, phono3py 4.13 and FourPhonon 1.3, with our own scripts for the force constants", "known_error": "In our test of r²SCAN near 300 K on 44 crystals that are bonded in three dimensions, it lay typically 13% above single crystals' measured values and 50% above polycrystals', and one in ten was off by a factor of 2."}, "notes": ["The conductivity is a mean over directions, for the perfect lattice as it is at 0 K, whether or not that survives to this temperature.", "The force constants were fitted to the forces in 86 randomly displaced supercells, with Born charges found by perturbation theory in our DFT code with r²SCAN.", "The strongest bonds set the cubic forces' share, which says little of a loosely held atom.", "The carriers' medians are weighted by the heat that each mode carries, and that of the free path needn't be the product of the other two. These medians follow whichever modes still carry the heat, so more scattering can raise them.", "Branches are counted from the lowest at each wavevector.", "The phonons' mesh has 750 wavevectors, and a listed mode's share of the heat is that of all its equivalent wavevectors together. The modes nearest Γ also stand for the longer waves that the mesh misses, so their shares, and those of the lowest frequencies, depend on the mesh.", "Tunnelling between branches is in the conductivity, and is left out of the shares of the heat and of the medians.", "The 4f levels of Sm, which scatter phonons and hold heat in a real crystal, are left out.", "An element's sites are numbered in the order in which the structure lists them.", "Wavevectors q are in the reciprocal axes of the conventional cell.", "Our tests of these vibrations against measurement had no crystal with a partly filled 4f shell in the core.", "The remaining notes are on the crystal's structure and ground state.", "Sm is calculated as trivalent, with its 4f electrons held in the core, so their moment and levels are left out. Its PAW file is pslibrary's, regenerated with an added f projector that was set by agreement with VASP.", "Sm's empty 4f level may really lie below the conduction band, and narrow the gap.", "r²SCAN+rVV10 puts Cu's and Ag's filled d levels too high, so such a compound's gap is typically 0.6 to 1.1 eV too narrow, and can close."], "values": {"conductivity_W_per_m_K": 2.1, "conductivity_by_axis_W_per_m_K": {"a": 3.0, "b": 1.6, "c": 1.7}, "isotopically_pure_conductivity_W_per_m_K": 2.2, "conductivity_in_100_nm_grains_W_per_m_K": 1.5, "conductivity_by_axis_within_one_100_nm_grain_W_per_m_K": {"a": 2.3, "b": 1.1, "c": 1.2}, "frequency_below_which_heat_is_carried_in_100_nm_grains_cm-1": {"50%": 43, "90%": 88}, "percent_of_heat_by_the_lowest_three_branches_in_100_nm_grains": 53, "lattice_thermal_diffusivity_mm2_per_s": 1.5, "isochoric_heat_capacity_MJ_per_m3_K": 1.44, "heat_carriers": {"median_free_path_nm": 35, "median_speed_km_per_s": 1.8, "median_lifetime_ps": 17, "percent_of_heat_capacity_that_carries_half_the_heat": 1.1}, "frequency_below_which_heat_is_carried_cm-1": {"50%": 36, "90%": 77}, "percent_of_heat_by_frequency_cm-1": {"0 to 20": 21, "20 to 40": 36, "40 to 60": 25, "60 to 80": 9, "80 to 100": 4, "100 to 120": 2, "over 120": 3}, "percent_of_heat_by_branch": {"1": 23, "2": 20, "3": 20, "4": 6, "5": 7, "6": 3, "7 to 48": 21}, "modes_that_carry_the_most_heat": [{"branch": 3, "at": "q = (0, 1/5, 0)", "equivalent_wavevectors": 2, "frequency_cm-1": 16, "speed_km_per_s": 3.5, "lifetime_ps": 130, "percent_of_heat": 3.2}, {"branch": 3, "at": "q = (1/15, 0, 0)", "equivalent_wavevectors": 2, "frequency_cm-1": 21, "speed_km_per_s": 3.9, "lifetime_ps": 58, "percent_of_heat": 2.3}, {"branch": 3, "at": "q = (0, 1/5, 1/5)", "equivalent_wavevectors": 4, "frequency_cm-1": 23, "speed_km_per_s": 3.5, "lifetime_ps": 41, "percent_of_heat": 1.9}, {"branch": 3, "at": "q = (0, 0, 1/5)", "equivalent_wavevectors": 2, "frequency_cm-1": 17, "speed_km_per_s": 3.7, "lifetime_ps": 63, "percent_of_heat": 1.9}, {"branch": 2, "at": "q = (1/15, 1/5, 0)", "equivalent_wavevectors": 4, "frequency_cm-1": 14, "speed_km_per_s": 1.9, "lifetime_ps": 120, "percent_of_heat": 1.8}, {"branch": 3, "at": "q = (1/15, 0, 1/5)", "equivalent_wavevectors": 4, "frequency_cm-1": 26, "speed_km_per_s": 3.5, "lifetime_ps": 33, "percent_of_heat": 1.7}, {"branch": 3, "at": "q = (1/15, 1/5, 1/5)", "equivalent_wavevectors": 8, "frequency_cm-1": 31, "speed_km_per_s": 3.4, "lifetime_ps": 21, "percent_of_heat": 1.7}, {"branch": 1, "at": "q = (1/15, 1/5, 1/5)", "equivalent_wavevectors": 8, "frequency_cm-1": 16, "speed_km_per_s": 2.0, "lifetime_ps": 56, "percent_of_heat": 1.6}], "heat_capacity_weighted_anharmonic_linewidth_percent_of_frequency": 2.2, "cubic_forces_at_classical_thermal_displacements_percent_of_harmonic": 22, "four_phonon_percent_of_heat_carrying_phonons_scattering": 10, "tunnelling_percent_of_conductivity": 7}, "structure": {"cell": {"a": 4.189, "b": 14.672, "c": 14.51}, "sites": [["Cs", "4c", 0, 0.1064, 0.25], ["Sm", "8f", 0, 0.3656, 0.0615], ["Cu", "4c", 0, 0.8341, 0.25], ["Se", "4a", 0, 0, 0], ["Se", "4c", 0, 0.4219, 0.25], ["Se", "8f", 0, 0.2599, 0.6099]], "relaxed_in": "r²SCAN+rVV10", "starting_structure": "a measured one from the Crystallography Open Database"}, "ground_state": {"method": "r²SCAN+rVV10", "program": "our DFT code", "energy_above_hull_meV_per_atom": 0, "magnetic_order_without_4f_moments": "none"}, "notes_on_the_results": {"notes": ["The conductivity would be 12% higher without four-phonon scattering, and 1% lower in the relaxation-time approximation.", "Our own correction for the longest sound waves, which phono3py's mesh samples poorly, gives 10% of the conductivity.", "The grains' walls are taken to scatter every phonon. The conductivity in grains includes 0.15 W/(m K) of tunnelling, which was calculated again with the walls' scattering added to the modes' widths. The values by axis within one grain include tunnelling.", "Tunnelling isn't calculated again for the mean values without four-phonon scattering and with one isotope of each element, but is held at 0.14 W/(m K).", "By the fitted force constants, the lowest optical mode at Γ is 34 cm⁻¹, with 45% of its kinetic energy on Sm, 39% on Se (21% on Se3 and 15% on Se1) and 13% on Cs; and the lowest mode of the waves that double the cell, at q = (0, 0, 1/2), is 21 cm⁻¹, moving the atoms mostly along b, with 40% of its kinetic energy on Sm, 39% on Se (19% on Se3 and 11% on Se1) and 14% on Cs. Under 40 cm⁻¹ the fit can be off by tens of cm⁻¹, and can hide a weak instability. A mode can be low because its atoms are heavy, so these shares needn't show which atom is held most loosely.", "A separate calculation of its harmonic spectrum, by frozen waves, found no imaginary mode at its own wavevectors."]}, "run_times": {"this_property": ["Drawing of randomly displaced supercells: 2 s on 4 vCPUs (AMD EPYC).", "Our DFT code, r²SCAN+rVV10 single point, 90 runs: from 13 s (48 atoms, 4 k-points) to 78 s (80 atoms, 12 k-points) on 16 vCPUs (AMD EPYC), summing to 50 min.", "Our DFT code, r²SCAN DFPT permittivity and Born charges with their ground state (16 atoms, 80 k-points, 384-point k-mesh for the field's response in a reduced basis): 14 min on 16 vCPUs (AMD EPYC).", "phono3py and FourPhonon, phonon Boltzmann transport with three-phonon scattering and randomly sampled four-phonon processes, after a fit of force constants to given forces (16 atoms, 750 three-phonon q-points): 7.2 min on 16 vCPUs (AMD EPYC).", "Together these used 19 vCPU-hours."]}}